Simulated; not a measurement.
{"formula": "CuAsO4", "space_group": "C2/m", "property": "point defect", "of": {"defect": "Mo on As's site"}, "method": {"name": "r²SCAN+rVV10 supercell at one k-point, searched from several starting structures in PBEsol, corrected for its size, and set against HSE06's band edges", "program": "VASP 6.6.1, with our DFT code for the band edges and the permittivity, our DFT code for the search for higher spins, and pydefect 0.10.1 for the correction"}, "notes": ["Charges from +1 to −1 were calculated, in a supercell of 72 atoms whose images lie 9.6 Å apart. There, at one mean-value k-point, away from Γ, VASP relaxed twelve defect structures with PBEsol, and then, with r²SCAN+rVV10, the best at each charge that the defect held. A relaxation stops, often at its first step in the second functional, once it is predicted to gain under 4 meV more in the first or 8 meV in the second, and that gain is counted. One that runs out of steps may have up to 50 meV left. The size correction (after Kumagai and Oba) uses a static permittivity of 4.5 to 18.0 by axis.", "Only the nearest neighbours are listed, so longer bonds may be left out.", "The remaining notes are on the crystal's structure and ground state.", "In our tests on oxides and fluorides of Cu or Ag that is beyond divalent, the gap in r²SCAN+rVV10 was typically 45 to 65% narrower than HSE06's, which may itself be too wide."], "caution": "Some of these results are doubtful; see the notes after them.", "structure": {"cell": {"a": 9.242, "b": 2.711, "c": 5.917, "beta": 122.2}, "sites": [["Cu", "2a", 0, 0, 0], ["As", "2d", 0, 0.5, 0.5], ["O", "4i", 0.1514, 0, 0.586], ["O", "4i", 0.4394, 0, 0.1384]], "relaxed_in": "r²SCAN+rVV10", "starting_structure": "a calculated one from the Alexandria database"}, "values": {"host_band_gap_eV": 2.15, "stable_charges": null, "transition_levels": [{"charges": "+1/0", "above_valence_band_eV": 1.31, "below_conduction_band_eV": 0.84}], "formation_energy_with_fermi_level_at_valence_band_top_eV": {"+1": -0.12, "0": 1.19}, "formation_energy_with_fermi_level_in_mid_gap_eV": 0.95, "growth_for_these_energies": {"chemical_potentials_from_elements_at_0_K_eV": {"Mo": -8.38, "As": -4.64}, "in_equilibrium_with": ["the phases into which the crystal would decompose, in its place", "solid CuAs₂O₆ from Alexandria", "solid Cu₃(AsO₄)₂ from the Materials Project", "solid CuMoO₄ from the Materials Project"]}, "unpaired_electrons": {"+1": 0, "0": 1}, "capture_of_a_carrier": {"charge_before": 0, "captures": "hole", "zero_phonon_line_eV": 1.31, "relaxation_energy_eV": 0.18, "mean_phonon_energy_meV": 61, "huang_rhys_factor": null, "classical_barrier_to_nonradiative_capture_eV": null, "emission_peak_if_radiative_eV": 1.13, "emission_width_at_300_K_eV": 0.27}}, "ground_state": {"method": "r²SCAN+rVV10", "program": "our DFT code", "energy_above_hull_meV_per_atom": 95, "magnetic_order": "none"}, "notes_on_the_results": {"notes": ["Aligned by the mean electrostatic potential, HSE06's valence-band top lies 0.98 eV below r²SCAN+rVV10's, and its conduction-band bottom 0.45 eV above r²SCAN+rVV10's, whose gap is 0.72 eV with the supercell's settings. Unless it is said below, a deep level stays put while those edges move, so its depth changes by that edge's shift.", "It isn't known whether the defect can turn negative.", "At a charge of +1, it has 6 O at 1.80 to 2.03 Å, where As had 6 O at 1.82 to 1.90 Å, and lies 0.4 Å off the site. At a charge of 0, with one unpaired electron and 67% of the atoms' spin on four Cu, it has 6 O at 1.81 to 2.03 Å, where As had 6 O at 1.82 to 1.90 Å, and lies 0.4 Å off the site.", "By these energies the crystal can't form from O₂ at 1000 K and 1 bar (−1.10 eV for O), so, of the growths that its competing phases allow, the one that needs the least of that gas is taken, whether or not it is the best. These energies put the crystal 90 meV per atom above its competing phases of other formulas, so it is taken as level with them, which narrows the chemical potentials' range or fixes them.", "Where a closed shell's last filled and first empty orbitals lay close in energy and were at least partly localised, our DFT code relaxed it in r²SCAN+rVV10 both without spin and as a triplet. For the charge of −1, where they lay 0.06 eV apart, the triplet was then relaxed in VASP too, and there it lies 0.63 eV lower than the closed shell once the spread carriers have moved with the band edges (0.18 eV lower before), and so takes its place. No state with opposed spins and no net moment was sought.", "At a charge of 0 the defect can capture a hole from the valence-band top, which frees 1.31 eV. The atoms then move, and give 0.18 eV to phonons, so the emission peaks at 1.13 eV. Of that relaxation, 0.08 eV is the correction for the cell's size, mostly for the ions' polarisation beyond it. The motion and its forces are only those within the cell. By the forces that set off that motion, the phonons' mean energy is 61 meV. That makes the band 0.25 eV wide at half its height in the cold, and 0.27 eV at 300 K. The classical barrier to capture and the Huang–Rhys factor are too sensitive to the small forces that were left on the initial structure to be given. Any error in HSE06's gap passes into these energies. Stiff modes rule the phonons' mean energy, and far softer ones may rule the atoms' motion, so a Huang–Rhys factor made from that energy couldn't be trusted. This isn't the light of a transition within Mo's own d or f shells, which wasn't calculated. In our tests in GaN, this method's emission peaks were 0.15 to 0.9 eV too low.", "Where Mo has a partly filled d or f shell, its levels are less sure, since r²SCAN misplaces such a shell. At a charge of −1 the extra electrons spread widely from each of the search's usual starting structures that settled in PBEsol, whose conduction band lies too low. A DX centre isn't ruled out.", "This method gives each carrier all of its band edge's move from r²SCAN to HSE06, or none of it, though a carrier may really take a part. Carriers in a wide orbital are given all of it, which raises the calculated state by 0.4 eV at a charge of −1, and may be too much. So the energy at a charge of −1 turns on that, and isn't settled. That leaves the list of stable charges unsettled.", "These numbers aren't settled, and are only for information. The charges that came out stable are +1 and 0. With the Fermi level at the valence-band top, the formation energy came out at 3.37 eV at a charge of −1.", "With the Fermi level less than 0.12 eV above the valence-band top its energy is below zero, so it would form until it had pushed the Fermi level back. No growth is in equilibrium with so unstable a crystal. Its own atoms' chemical potentials are on average 0.09 eV higher than those that are used, and one element's may be many times that, which would shift the formation energies, but not the levels.", "The remaining notes are on the crystal's structure and ground state.", "Another structure of this formula, one built by analogy with a form of AuAsO₄, in space group C2/c, lies 16 meV per atom below the crystal."], "on_the_method": {"known_error": "Twenty donors' levels were 0.15 eV from measured ones on average, but the seven deeper than 0.1 eV were 0.4 off and the worst 1.4; formation energies were 0.5 eV off for Schottky and Frenkel pairs, nearly all in halides, and a like calculation of neutral oxygen vacancies was 0.8 eV off."}}, "run_times": {"this_property": ["Our DFT code, r²SCAN single point, 2 runs (6 atoms): 6 s (144 k-points) and 8 s (675 k-points) on 4 vCPUs (AMD EPYC).", "Our DFT code, r²SCAN single point with band energies, 3 runs (6 atoms, 400 k-points): from 7 s (bands at 33 k-points) to 16 s (bands at 498 k-points) on 4 vCPUs (AMD EPYC), summing to 31 s.", "Our DFT code, HSE06 single point with band energies (6 atoms, 240 k-points, bands at 5 k-points): 69 s on 16 vCPUs (AMD EPYC).", "Our DFT code, r²SCAN single point with band energies (6 atoms, 288 k-points, bands at 4 k-points): 8 s on 4 vCPUs (AMD EPYC).", "Our DFT code, r²SCAN DFPT Γ-point phonons, permittivity and Born charges with their ground state (6 atoms, 400 k-points, further k-points of its own for the field's response): 18 s on 16 vCPUs (AMD EPYC).", "pydefect, finite-size charge corrections, 14 runs: 2 to 4 s each on 4 vCPUs, summing to 41 s.", "Our DFT code, r²SCAN+rVV10 relaxation of a supercell's atoms, to compare its spins, 2 runs (72 atoms, 1 k-point): 1.8 min (4 steps) and 3.5 min (spin-polarised, 5 steps) on 4 vCPUs (Intel Xeon).", "Its runs, timed or not, include those on the perfect crystal, and any on an element, but not those behind its hull of competing phases."]}}